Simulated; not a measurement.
{"formula": "NaZrS2", "space_group": "R-3m", "property": "Bader charges", "method": {"name": "r²SCAN, with Bader's analysis of the density", "program": "our DFT code", "known_error": "In our tests on over 100 crystals, our DFT code's and VASP's mean charges of an element differed by 0.01 e in the median, and by about 0.3 e at most, in perchlorates, where our DFT code's match a calculation with all the electrons."}, "notes": ["A Bader charge is not an oxidation state: in a salt it's usually smaller, and in an alloy it also counts how the atoms share the space.", "Our own script averages the atoms' charges, and gives any maximum of the density on a bond between two like atoms of a non-metal or metalloid to those atoms.", "Electrons between the atoms, as in an electride, count as an atom's unless the density has a maximum there."], "caution": "The crystal's structure or ground state is in some doubt; see the notes after the results.", "values": {"mean_charges_e": {"Na": 0.86, "Zr": 1.96, "S": -1.41}, "mean_basin_volumes_Å3": {"Na": 8.8, "Zr": 13.4, "S": 28.5}}, "structure": {"cell": {"a": 3.676, "c": 20.308}, "sites": [["Na", "3a", 0, 0, 0], ["Zr", "3b", 0, 0, 0.5], ["S", "6c", 0, 0, 0.2421]], "relaxed_in": "r²SCAN", "starting_structure": "a calculated one from the Materials Cloud three-dimensional crystals database, as copied in the data set Massive Atomic Diversity"}, "ground_state": {"method": "r²SCAN", "program": "our DFT code", "energy_above_hull_meV_per_atom": 9, "magnetic_order": "none"}, "notes_on_the_results": {"notes": ["The remaining notes are on the crystal's structure and ground state.", "Learned potentials relaxed some other structures of this formula and put them higher, and DFT didn't calculate them, so one may still be lower."]}, "run_times": {"this_property": ["Our DFT code, r²SCAN single point with Bader charges (4 atoms, 2,916 k-points): 13 s on 4 vCPUs (AMD EPYC)."]}}